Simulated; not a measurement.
{"formula": "Y4ScPd5", "space_group": "P4/mmm", "property": "plasma frequency and Fermi velocity", "method": {"name": "r²SCAN", "program": "The DFT code and BoltzTraP2 26.3.1", "known_error": "In our tests on 28 metals, its plasma frequencies missed the measured ones by 13% in the median and were mostly too high, most of all in the magnets Fe and FeSn, at 1.7 and 2.6 times the measured."}, "notes": ["BoltzTraP2 interpolated the bands from 4466 irreducible k-points. The sums over the Fermi surface are at 300 K, without spin–orbit coupling. The plasma frequency is Drude's, unscreened. All electrons are taken to have one mean free path λ, which isn't calculated. Correlations that make electrons heavier are left out."], "values": {"plasma_frequency_eV": 5.74, "rms_fermi_velocity_1e5_m_per_s": 6.73, "resistivity_times_mean_free_path_1e-16_ohm_m2": 10.4, "lowest_plasma_frequency_eV": 5.23, "highest_plasma_frequency_eV": 5.98, "resistivity_times_mean_free_path_along_best_axis_1e-16_ohm_m2": 9.63, "resistivity_times_mean_free_path_along_worst_axis_1e-16_ohm_m2": 12.2}, "structure": {"cell": {"a": 3.455, "c": 17.336}, "sites": [["Y", "2g", 0, 0, 0.1932], ["Y", "2g", 0, 0, 0.3976], ["Sc", "1a", 0, 0, 0], ["Pd", "1d", 0.5, 0.5, 0.5], ["Pd", "2h", 0.5, 0.5, 0.0876], ["Pd", "2h", 0.5, 0.5, 0.295]], "relaxed_in": "r²SCAN", "starting_structure": "a calculated one from the Alexandria database"}, "ground_state": {"method": "r²SCAN", "program": "dft", "energy_above_hull_meV_per_atom": 35, "magnetic_order": "none"}, "notes_on_the_results": {"notes": ["The plasma frequency is 5.98 eV in the ab plane and 5.23 along c, with a root mean square of 5.74. On their own k-mesh, these sums have 0.58 states per eV and atom at the Fermi level.", "The resistivity times λ is 9.63 × 10⁻¹⁶ Ω m² in the ab plane and 12.2 along c, with a harmonic mean of 10.4."]}, "run_times": {"this_property": ["r²SCAN single point with band energies (10 atoms, 256 k-points, bands at 56 k-points): 25 s on 4 vCPUs (AMD EPYC).", "r²SCAN single point with band energies, 15 runs (10 atoms, 256 k-points): from 12 s (bands at 126 k-points) to 28 s (bands at 894 k-points) on 16 vCPUs (AMD EPYC), summing to 5.1 min.", "BoltzTraP2, band interpolation and Boltzmann transport, 5 runs (10 atoms, 8 bands): from 13 s (126 irreducible k-points) to 45 s (1,680 irreducible k-points) on 4 vCPUs (Intel Xeon), summing to 1.8 min.", "BoltzTraP2, band interpolation and Boltzmann transport (10 atoms, 8 bands, 4,466 irreducible k-points): 3.3 min on 32 vCPUs (AMD EPYC).", "Together these used 3.3 vCPU-hours."]}}